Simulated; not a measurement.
{"formula": "Gd2Zr2O7", "space_group": "Fd-3m", "property": "electric field gradients and quadrupole couplings", "method": {"name": "r²SCAN", "program": "dft", "known_error": "In our tests on 74 crystals, none a known magnet or with a U, 83 quadrupole couplings lay typically 10% from the measured ones, but small ones can be far off, and in four salts with nearly degenerate d orbitals Fe's Mössbauer splittings were mostly 1.6 to 3 times too large."}, "notes": ["The gradients are for atoms at rest. Vzz is the tensor's principal value of largest size. A coupling is the size of eQVzz/h, for the isotope's tabulated quadrupole moment Q (Stone, IAEA, INDC(NDS)-0833, 2021). A site's number counts its element's sites in the structure's order.", "Spin–orbit coupling is left out, which can move the gradients at and beside Gd. In our tests it moved some heavy elements' by next to nothing, and Bi's in Bi₂Se₃ by over half.", "The gradient at Gd is less sure than the known error says: in our tests on three metals, Gd's was 0.4 to 1.6 times the measured one.", "The gradients are those of the magnetic state, whose order, uneven filling of the orbitals or slight distortion can give a site a gradient or an asymmetry that the structure's symmetry forbids. Where it makes a site's atoms differ, the largest is given. An NQR line leaves out the hyperfine field of that order, which would split it.", "The remaining notes are on the crystal's structure and ground state.", "The gap in r²SCAN is typically 20 to 30% too narrow, by our tests.", "r²SCAN can choose the wrong magnetic order, or give one to a crystal that really has none."], "caution": "Some of these results are doubtful; see the notes after them.", "structure": {"origin_choice": 2, "cell": {"a": 10.572}, "sites": [["Gd", "16c", 0, 0, 0], ["Zr", "16d", 0.5, 0.5, 0.5], ["O", "8a", 0.125, 0.125, 0.125], ["O", "48f", 0.4121, 0.125, 0.125]], "relaxed_in": "r²SCAN", "starting_structure": "a calculated one from the Materials Project"}, "values": {"sites": {"Gd": {"Vzz_1e21_V_per_m2": -19.6, "asymmetry": 0.0, "isotope": "155Gd", "quadrupole_coupling_size_MHz": 602, "highest_NQR_line_MHz": 301}, "Zr": {"Vzz_1e21_V_per_m2": 15.6, "asymmetry": 0.0, "isotope": "91Zr", "quadrupole_coupling_size_MHz": 66.2, "highest_NQR_line_MHz": 19.9}, "O1": {"Vzz_1e21_V_per_m2": 0.0}, "O2": {"Vzz_1e21_V_per_m2": 2.7, "asymmetry": 0.95, "Vzz_axis": "along ⟨100⟩", "isotope": "17O", "quadrupole_coupling_size_MHz": 1.67, "highest_NQR_line_MHz": 0.446}}}, "ground_state": {"method": "r²SCAN", "program": "dft", "energy_above_hull_meV_per_atom": 19, "magnetic_order": "antiferromagnetic"}, "notes_on_the_results": {"notes": ["By Löwdin's projections, O2's p orbital along the axis of Vzz holds 1.65 electrons, and the two across it 1.68 each on average. These counts move charge from anions to cations, so they compare only between sites with like neighbours, and to about 0.03 electron. In our tests an imbalance of under 0.2 electron followed the gradient poorly.", "Where the asymmetry is near 1, Vzz's sign and axis say little.", "The remaining notes are on the crystal's structure and ground state.", "Learned potentials relaxed some other structures of this formula and put them higher, and DFT didn't calculate them, so one may still be lower."]}, "run_times": {"this_property": ["r²SCAN single point with electric field gradients (22 atoms, 5×5×5 k-mesh, spin-polarised): 22 s on 16 vCPUs (AMD EPYC).", "r²SCAN single point (22 atoms, 5×5×5 k-mesh, spin-polarised): 25 s on 16 vCPUs (AMD EPYC).", "Together these used 13 vCPU-minutes."]}}